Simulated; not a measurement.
{"formula": "LaIrPtGa5", "space_group": "Imm2", "property": "Bader charges", "method": {"name": "r²SCAN, with Bader's analysis of the density", "program": "our DFT code", "known_error": "In our tests on over 100 crystals, our DFT code's and VASP's mean charges of an element differed by 0.01 e in the median, and by about 0.3 e at most, in perchlorates, where our DFT code's match a calculation with all the electrons."}, "notes": ["Sites are numbered by element in the order of the structure's list, and are given only where an element's atoms differ by 0.05 e or more.", "A Bader charge is not an oxidation state: in a salt it's usually smaller, and in an alloy it also counts how the atoms share the space.", "Our own script averages the atoms' charges, and gives any maximum of the density on a bond between two like atoms of a non-metal or metalloid to those atoms.", "Electrons between the atoms, as in an electride, count as an atom's unless the density has a maximum there.", "The values leave out spin–orbit coupling."], "structure": {"cell": {"a": 4.126, "b": 7.183, "c": 10.015}, "sites": [["La", "2a", 0, 0, 0], ["Ir", "2b", 0, 0.5, 0.2344], ["Pt", "2b", 0, 0.5, 0.7584], ["Ga", "2b", 0, 0.5, 0.9972], ["Ga", "4d", 0, 0.1891, 0.6504], ["Ga", "4d", 0, 0.196, 0.3514]], "relaxed_in": "r²SCAN", "starting_structure": "a calculated one from the Open Quantum Materials Database"}, "values": {"mean_charges_e": {"La": 1.62, "Ir": -1.51, "Pt": -1.5, "Ga": 0.28}, "charges_of_unlike_sites_e": {"Ga1": 0.31, "Ga2": 0.31, "Ga3": 0.23}, "mean_basin_volumes_Å3": {"La": 22.5, "Ir": 23.6, "Pt": 23.8, "Ga": 15.7}}, "ground_state": {"method": "r²SCAN", "program": "our DFT code", "energy_above_hull_meV_per_atom": 51, "magnetic_order": "none"}, "run_times": {"this_property": ["Our DFT code, r²SCAN single point with Bader charges (8 atoms, 576 k-points): 74 s on 4 vCPUs (Intel Xeon)."]}}